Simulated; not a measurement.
{"formula": "Hg2As3Br", "space_group": "C2/c", "property": "self-trapping of a carrier as a small polaron", "of": {"carrier": "hole"}, "method": {"name": "r²SCAN+rVV10 supercell at one k-point, searched from several distortions in PBEsol, with the carrier's self-interaction avoided by taking its energy from an orbital of the distorted, neutral cell and its forces from a run with a twentieth of it", "program": "VASP 6.6.1, with our DFT code for the permittivities", "known_error": "In 34 cases in oxides and halides, of which only three were free holes, it agreed with measurement on whether a carrier traps itself."}, "notes": ["The values leave out spin–orbit coupling.", "The remaining notes are on the crystal's structure and ground state.", "Without spin–orbit coupling, a narrow gap in r²SCAN+rVV10 of a compound of Sb, Te, Hg or Tl can be too wide as well as too narrow."], "caution": "The crystal's structure or ground state is in some doubt; see the notes after the results.", "values": {"trapping_energy_eV": 0.0}, "structure": {"cell": {"a": 8.121, "b": 9.32, "c": 8.171, "beta": 99.25}, "sites": [["Hg", "8f", 0.2213, 0.1321, 0.1538], ["As", "4e", 0, 0.295, 0.25], ["As", "8f", 0.1292, 0.4387, 0.4855], ["Br", "4e", 0, 0.8653, 0.25]], "relaxed_in": "r²SCAN+rVV10", "starting_structure": "a calculated one from the Materials Project"}, "ground_state": {"method": "r²SCAN+rVV10", "program": "our DFT code", "energy_above_hull_meV_per_atom": 0, "magnetic_order": "none"}, "notes_on_the_results": {"notes": ["The supercell has 48 atoms, and its images lie 10.6 Å apart. In that cell, at one mean-value k-point, away from Γ, VASP relaxed six starting distortions with PBEsol, in which none bound the hole, and then the likeliest of them with r²SCAN+rVV10. In r²SCAN+rVV10, at that k-point, the undistorted cell's highest filled orbital is 64% on As, 28% on Hg and 8% on Br, counting only what lies within spheres about the atoms.", "No self-trapped hole was found. From the likeliest starting structure it spread too far to count as localised in both functionals, even when the forces that it exerts on the atoms were artificially increased. So the trapping energy is given as 0. A large polaron, wider than the cell, isn't ruled out.", "A starting distortion around a single atom was calculated for As, Hg and Br. The valence-band top is mixed with Hg's 5d levels, which r²SCAN+rVV10 puts too high. That favours a free hole, so a hole that would trap itself may have been missed.", "The remaining notes are on the crystal's structure and ground state.", "Learned potentials relaxed some other structures of this formula and put them higher, and DFT didn't calculate them, so one may still be lower."]}, "run_times": {"this_property": ["Our DFT code, r²SCAN single point, 2 runs (12 atoms): 11 s (32 k-points) and 27 s (147 k-points) on 4 vCPUs (AMD EPYC).", "Our DFT code, r²SCAN single point with band energies, 3 runs (12 atoms, 32 k-points): from 8 s (bands at 55 k-points) to 11 s (bands at 72 k-points) on 16 vCPUs (AMD EPYC), summing to 28 s.", "Our DFT code, r²SCAN DFPT Γ-point phonons, permittivity and Born charges with their ground state (12 atoms, 75 k-points, further k-points of its own for the field's response): 3.1 min on 16 vCPUs (Intel Xeon)."]}}